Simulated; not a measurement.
{"formula": "NaNiPaTe3", "space_group": "P2_1/m", "property": "magnetic ordering temperature, exchange couplings and magnons", "method": {"name": "r²SCAN linear response, with a classical Monte Carlo", "program": "The DFT code and UppASD 6.0.2"}, "notes": ["The spins are turned slightly, with all the electrons free to relax, and the energy is mapped on E = −Σ J e·e over pairs of unit vectors, so a positive J favours parallel spins.", "The response is on a k-mesh of 270 points, with 132 empty bands and a smearing of 0.1 eV.", "The Curie–Weiss temperature is much rougher than an ordering temperature, and can have the wrong sign where couplings compete.", "The remaining notes are on the crystal's structure and ground state.", "Few compounds of Pa have been made, so a missing competing phase is likelier than usual.", "A partly filled 5f shell has several states in r²SCAN, and a calculation can end in one that is up to 0.1 eV per atom above the lowest, with another gap and another ranking of the magnetic orders. In our tests, r²SCAN's volumes for metals with moments on uranium, plutonium or americium ran from 6% too small to 15% too large.", "The ground state's moments on protactinium are the spins alone, without the orbital moments that spin–orbit coupling brings. The real moments on protactinium, and their order, may be quite different, and in many such metals they vanish.", "DFT can miss strong correlation in the 5f bands of protactinium, so the real states at the Fermi level may be quite different."], "caution": "Some of these results are doubtful; see the notes after them.", "structure": {"cell": {"a": 8.524, "b": 4.097, "c": 10.412, "beta": 109.34}, "sites": [["Na", "2e", 0.2521, 0.25, 0.2976], ["Ni", "2e", 0.1048, 0.25, 0.6231], ["Pa", "2e", 0.705, 0.25, 0.1794], ["Te", "2e", 0.0508, 0.25, 0.8491], ["Te", "2e", 0.5792, 0.25, 0.8588], ["Te", "2e", 0.7805, 0.25, 0.4741]], "relaxed_in": "r²SCAN+rVV10", "starting_structure": "a calculated one from the Alexandria database"}, "values": {"curie_temperature_K": null}, "ground_state": {"method": "r²SCAN+rVV10", "program": "dft", "energy_above_hull_meV_per_atom": 69, "magnetic_order": "ferrimagnetic", "kind_of_order_is_decided_in_this_method": false}, "notes_on_the_results": {"notes": ["Because of the f moments of Pa, none of the figures below is given as a value.", "In this calculation it is a metal. Its spins are Pa 0.31 μB, within atomic spheres. The moment on Ni (0.19 μB) counts as induced, and not as a spin. Spin–orbit coupling is left out, and the functional describes the f moments of Pa badly, so what follows may be far from the truth.", "The chief couplings in meV, each with the first atom's number of such neighbours: Pa–Pa +4.46 (2 at 4.10 Å), +1.61 (2 at 4.66 Å), +0.57 (2 at 7.20 Å), +0.48 (2 at 7.44 Å), +0.26 (2 at 8.19 Å), +0.08 (4 at 9.46 Å), +0.02 (2 at 9.46 Å). They are chosen by strength, number and nearness, and the strongest left out is Pa–Pa +0.28 (2 at 9.24 Å).", "All of one atom's couplings add up to: Pa +15.9 meV. The model fades them out between 7 and 14 Å, and each sum is of the faded ones, though the chief couplings are given whole.", "In the model this order is stable against every small turn, so no spiral, canting or other order lies lower.", "In a classical Monte Carlo (UppASD) it orders at 39 K, against 62 K in mean field. Moments this small change their size as they turn, which the model leaves out, so the temperatures may be wrong by a factor of two or more. The Curie–Weiss temperature is +62 K.", "Magnons, by UppASD's linear spin-wave theory without anisotropy: their band is 160 meV wide, and the stiffness D of ħω = Dq² is 827 meV Å², the geometric mean of three principal values that run from 320 to 1700. That is an exchange stiffness A of 0.28 pJ/m. The stiffness is for the crystal's own net moment, which is 0.48 times the sum of the model's spins. With the two so far apart, neither stiffness is given as a value. The higher magnons would be broadened by the electrons' spin flips. The model holds these small moments at a fixed size, so its magnons may be far off.", "The remaining notes are on the crystal's structure and ground state.", "DFT often gives a metal weak moments that the real one lacks, so this one's may not be real.", "Spin–orbit coupling takes the ground state's density of states at the Fermi level from 0.30 to 0.50 per eV per atom. So large a change may come from a sharp peak, and is then unreliable.", "Spin–orbit coupling takes the ground state's largest spin moment from 0.30 to 0.18 μB."]}, "run_times": {"this_property": ["r²SCAN single point (12 atoms, 48 k-points, spin-polarised, light settings): 46 s on 4 vCPUs (Intel Xeon).", "r²SCAN single point with exchange couplings (12 atoms, 270 k-points, spin-polarised): 30 min on 32 vCPUs (Intel Xeon).", "UppASD, classical Heisenberg Monte Carlo temperature scan with the model's ground state and spin waves (2 spins and 68 couplings per cell, supercells of some thousands of spins): 26 s on 16 vCPUs (AMD EPYC).", "Together these used 16 vCPU-hours."]}}